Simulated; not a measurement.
{"series": "NH* → H* + N* on Mo(321)", "what_changes": "the layer that covers the face", "about": "These values are gathered from the members' own records, and the series may have further members that aren't given here. A pair of members is compared in the methods that have both. The methods disagree on it if two put it in opposite orders, each by more than any stated margin, and it's otherwise too close to tell if one is within that margin. Signs are counted likewise. A percentage is null where the mean size is within the margin. Agreement between methods doesn't show that they're right.", "quantities": [{"quantity": "the top above the reactants, in eV", "methods_and_checks": ["Plane-wave PAW DFT. rev-vdW-DF2 made the structures and vibrations, from starts that learned potentials proposed, and r²SCAN+rVV10, optB88-vdW and RPBE are single points on those structures. optB88-vdW is close kin to rev-vdW-DF2, so their agreement shows little. RPBE has no dispersion, so it binds large fragments too weakly, to the slab and to each other. A star marks what is adsorbed. Energies are electronic, with no zero-point energy unless they say so. PET-MAD ran with D3 dispersion. A covered cell keeps its whole layer, and no barrier to getting through that is counted. Against 15 barriers of small molecules on Ru, Rh, Ir and NiAl, derived from measurements (three are those of functionals that match molecular beams, one of them RPBE), the mean absolute error was 0.41 eV (46% of the mean size) in rev-vdW-DF2, 0.50 (55%) in r²SCAN+rVV10, 0.35 (39%) in optB88-vdW and 0.16 (18%) in RPBE. On average rev-vdW-DF2 put the 7 from the gas 0.56 eV (77%) too low, the 5 splittings on the surface 0.29 eV (31%) too low and the 3 recombinations 0.28 eV (22%) too high. In rev-vdW-DF2, 29 differences between them of over 0.2 eV (0.87 on average) were 58% off, and 86% had the right sign. So rev-vdW-DF2 missed our pass mark (0.2 eV and 25%, with differences under 50% off and 85% right in sign). RPBE met it. Trends between faces are barely tested. No measured case had a halogen, a precursor or a large ligand, or was on Mo or a silicide. That check is of clean faces. Among spectators only two values were checked, water's binding among O on Ru and CO's barrier to burning among O on Rh (with 0.44 of a layer, against the measured 0.5), and the mean absolute error was 0.18 eV (20% of the mean size) in rev-vdW-DF2, 0.33 (37%) in r²SCAN+rVV10, 0.18 (21%) in optB88-vdW and 0.27 (30%) in RPBE. These are too few for a pass."], "members": [{"member": "none", "rev-vdW-DF2": 0.97, "r²SCAN+rVV10": 1.05, "optB88-vdW": 1.03, "RPBE": 1.04}, {"member": "NH*, 16 in the cell, or 14.4 a nm²", "note": "Its own record lists doubts. ", "rev-vdW-DF2": 0.89, "r²SCAN+rVV10": 0.97, "optB88-vdW": 0.93, "RPBE": 0.89}], "agreement": {"margin": 0.05, "all methods but RPBE": {"on_each_member's_sign": {"agree": 2, "disagree": 0}, "on_each_pair's_order": {"agree": 1, "disagree": 0}}, "all methods": {"on_each_member's_sign": {"agree": 2, "disagree": 0}, "on_each_pair's_order": {"agree": 1, "disagree": 0}}, "r²SCAN+rVV10 against rev-vdW-DF2": {"on_each_member's_sign": {"agree": 2, "disagree": 0}, "on_each_pair's_order": {"agree": 1, "disagree": 0}, "mean_difference": 0.08, "mean_absolute_difference_as_percent_of_the_mean_size": 8.6, "mean_absolute_difference_in_changes_between_members_as_percent_of_their_mean_size": 0.0}, "optB88-vdW against rev-vdW-DF2": {"on_each_member's_sign": {"agree": 2, "disagree": 0}, "on_each_pair's_order": {"agree": 1, "disagree": 0}, "mean_difference": 0.05, "mean_absolute_difference_as_percent_of_the_mean_size": 5.4, "mean_absolute_difference_in_changes_between_members_as_percent_of_their_mean_size": 25.0}, "RPBE against rev-vdW-DF2": {"on_each_member's_sign": {"agree": 2, "disagree": 0}, "on_each_pair's_order": {"agree": 1, "disagree": 0}, "mean_difference": 0.035, "mean_absolute_difference_as_percent_of_the_mean_size": 3.8, "mean_absolute_difference_in_changes_between_members_as_percent_of_their_mean_size": 87.5}}}]}